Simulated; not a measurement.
{"formula": "BaRu2O8", "space_group": "C2/m", "property": "electronic permittivity and Born charges", "method": {"name": "HSE06 perturbation theory, with the ions held, on the structure from r²SCAN, in its magnetic order", "program": "dft", "known_error": "In our tests of HSE06 on 15 magnetic insulators, beside four in which it gave no value or didn't finish, the electronic permittivity was typically 6% from the measured one, and no crystal's mean error was much over 10%, except in two compounds of Eu, whose values were 20 and 51% too high, but no tested crystal had a moment on a 4d or 5d metal."}, "notes": ["HSE06, or a U, can also open a gap in a crystal that is really a metal, and an insulator's response then doesn't apply to it.", "The indices and the reflectance, at normal incidence, hold well below the gap and above the vibrations, and the polarisability is by Clausius and Mossotti's relation. A single permittivity is a mean over directions, and the single index and the reflectance follow from the mean electronic permittivity. The principal indices are listed lowest first, and the birefringence is their spread.", "Tensors have x along a and y in the plane of a and b, and a Born tensor is that of the atom at its site's listed position, with a row for each direction of the field. An element's sites are numbered in the structure's order.", "The structure's stability wasn't tested in HSE06.", "The remaining notes are on the crystal's structure and ground state.", "Without a U, r²SCAN can turn an insulating oxide or halide with moments into a metal.", "r²SCAN can give a metal moments that are too large, or that the real one lacks, and can choose the wrong order."], "caution": "Some of these results are doubtful; see the notes after them.", "values": {"electronic_permittivity": 3.28, "refractive_index": 1.81, "principal_refractive_indices": [1.782, 1.785, 1.862], "birefringence": 0.08, "reflectance_below_the_gap": 0.083, "electronic_polarisability_Å3_per_formula_unit": 18.6, "electronic_permittivity_tensor": [[3.25, 0, -0.12], [0, 3.18, 0], [-0.12, 0, 3.4]], "born_charges_e": [{"site": "Ba", "mean": 3.12, "tensor": [[3.18, 0, -0.27], [0, 2.25, 0], [-0.04, 0, 3.95]]}, {"site": "Ru", "mean": 3.36, "tensor": [[3.0, 0, 0.03], [0, 3.55, 0], [-0.1, 0, 3.51]]}, {"site": "O1", "mean": -1.41, "tensor": [[-0.53, 0, 0.08], [0, -0.92, 0], [0.08, 0, -2.76]]}, {"site": "O2", "mean": -1.25, "tensor": [[-1.78, 0, -0.85], [0, -0.89, 0], [-0.76, 0, -1.09]]}, {"site": "O3", "mean": -1.13, "tensor": [[-1.14, 0.48, 0.43], [0.65, -1.43, -0.41], [0.4, -0.3, -0.82]]}]}, "structure": {"cell": {"a": 10.806, "b": 5.318, "c": 6.742, "beta": 111.63}, "sites": [["Ba", "2a", 0, 0, 0], ["Ru", "4i", 0.2115, 0, 0.694], ["O", "4i", 0.1666, 0, 0.4193], ["O", "4i", 0.3828, 0, 0.8186], ["O", "8j", 0.1442, 0.2507, 0.7802]], "relaxed_in": "r²SCAN", "starting_structure": "a calculated one from the Alexandria database"}, "ground_state": {"method": "r²SCAN", "program": "dft", "energy_above_hull_meV_per_atom": 100, "magnetic_order": "ferromagnetic", "kind_of_order_is_decided_in_this_method": false}, "notes_on_the_results": {"notes": ["The crystal has no gap in r²SCAN, and a separate run found one of 1.08 eV in HSE06.", "Where the gap without exact exchange is narrow or closed, as it is here, HSE06's electronic permittivity can be far off.", "The remaining notes are on the crystal's structure and ground state.", "The magnetic order is undecided, since the lowest states are too close to rank with confidence.", "The ground state leaves out spin–orbit coupling, which is strong on Ru, and can change or remove the moments, and with them the order and any gap."]}, "run_times": {"this_property": ["HSE06 single point (11 atoms, 48 k-points, spin-polarised): 29 s on 16 vCPUs (AMD EPYC).", "HSE06 DFPT permittivity and Born charges with their ground state (11 atoms, 48 k-points, 4×4×4 k-mesh for the field's response in a reduced basis, 128-point k-mesh for the sum of the electric susceptibility, 3×3×3 k-mesh for the exact exchange in that response, spin-polarised): 98 min on 32 vCPUs (AMD EPYC).", "Together these used 52 vCPU-hours."]}}